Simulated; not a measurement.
{"formula": "TlCdTeBr", "space_group": "P3m1", "property": "refractive index and optical absorption", "method": {"name": "r²SCAN+rVV10 by independent particles, moved to HSE06's gap, without excitons, local fields, phonons or spin–orbit coupling", "program": "dft", "known_error": "In our tests on 54 crystals with direct gaps over 1.2 eV, it missed the refractive index measured below the gap by 3% on average, while Abbe numbers were about a quarter too high, and absorption near the edge was often only half the measured."}, "notes": ["If p, d or f levels of Tl and Te form a band edge, spin–orbit coupling mixes them, which can shrink the spread between polarisations.", "The onsets share the error of HSE06's gap. In our tests on ten halides of Tl or Pb, HSE06 without spin–orbit coupling missed the measured gap by 0.3 eV on average, either way.", "In our tests on five halides of Tl or Pb, HSE06's gap with the coupling was 0.4 to 1.0 eV narrower than the measured one.", "The remaining notes are on the crystal's structure and ground state.", "Without spin–orbit coupling, the gap in r²SCAN+rVV10 of a halide of Tl or Pb is typically about 10% too narrow.", "With spin–orbit coupling a gap in r²SCAN+rVV10 is usually too narrow, so it needn't be nearer the real one than the gap without."], "caution": "Some of these results are doubtful; see the notes after them.", "structure": {"cell": {"a": 4.587, "c": 7.812}, "sites": [["Tl", "1a", 0, 0, 0], ["Cd", "1b", "1/3", "2/3", 0.4278], ["Te", "1c", "2/3", "1/3", 0.3027], ["Br", "1b", "1/3", "2/3", 0.7707]], "relaxed_in": "r²SCAN+rVV10", "starting_structure": "a calculated one from the Alexandria database"}, "values": {"refractive_index_at_long_wavelengths": 2.51, "electronic_permittivity": 6.3, "refractive_index_at_589_nm": 2.81, "refractive_index_at_589_nm_by_polarisation": {"across c": 2.9, "along c": 2.62}, "birefringence_at_long_wavelengths": 0.153, "birefringence_at_589_nm": 0.28, "abbe_number": null, "onset_of_direct_absorption_at_1_per_μm_eV": 2.44, "onset_above_band_gap_eV": 0.19, "onset_of_direct_absorption_at_10_per_μm_eV": 2.97, "direct_absorption_at_589_nm_per_μm": 0, "efficiency_of_an_ideal_solar_cell_0.5_μm_thick_by_direct_absorption_percent": 13.7}, "ground_state": {"method": "r²SCAN+rVV10", "program": "dft", "energy_above_hull_meV_per_atom": 70, "magnetic_order": "none"}, "notes_on_the_results": {"notes": ["Every transition is moved up by 0.32 eV, which makes the least direct gap 2.30 eV, as in HSE06. The band gap in HSE06 is 2.25 eV, and without phonons nothing is absorbed between the two.", "The transition across r²SCAN+rVV10's least direct gap, at A, is allowed: its Kane energy 2|p|²/m is 1.05 eV, as a mean over polarisations (0.00 across c and 3.1 along c).", "Some polarisation reaches 1 per μm at 2.34 eV, and at 2.45 eV all of them do, a spread of 0.11 eV. By axis, it is first reached at 2.45 eV across c and 2.34 eV along c.", "Up to 9 eV, the mean ε₂, smoothed by 0.1 eV, has peaks of 8.8 at 3.6 eV, 8.9 at 4.6 eV and 9.7 at 5.4 eV.", "The mean index rises by 0.4038 from 656 to 486 nm, for an Abbe number of 4.5, which doesn't count, since the crystal absorbs at or near those wavelengths.", "Sunlight (AM1.5G) offers 9.7 mA/cm² above the band gap of 2.25 eV, of which a film 500 nm thick on a mirror, with no reflection at its front, absorbs 7.7 by direct transitions. With only the radiative loss of a perfect absorber with that gap, a film's efficiency would be 13.7%.", "Spin–orbit coupling, which is left out, narrows the least direct gap by 0.20 eV, and may move the onsets by as much. The absorption at 589 nm could then be much stronger."]}, "run_times": {"this_property": ["HSE06 single point with band energies (4 atoms, 75 k-points, bands at 5 k-points): 18 s on 16 vCPUs (Intel Xeon).", "r²SCAN+rVV10 single point with independent-particle optics (4 atoms, 144 k-points, 53 bands, k·p interpolation between the k-points): 29 s on 4 vCPUs (Intel Xeon).", "r²SCAN+rVV10 single point with independent-particle optics (4 atoms, 144 k-points, 1 k-point for the optics, 9 empty bands): 27 s on 4 vCPUs (Intel Xeon).", "Together these used 8.5 vCPU-minutes."]}}